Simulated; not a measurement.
{"material": "amorphous Zn₄₀Sn₃₃Ga₂₇ oxide", "family": "amorphous oxide semiconductors", "design": {"base": "Sn", "second": "Ga", "second_percent": 27, "third": "Zn", "third_percent": 40, "fourth": null, "fourth_percent": 0}, "nominal_atomic_percent": {"Ga": 10.95, "O": 59.43, "Sn": 13.39, "Zn": 16.23}, "method": "One cell of this glass, which learned potentials quenched from the melt and DFT then relaxed. One cell's values scatter about the glass's. Springs kept the hot anions from pairing. So fast a quench leaves more disorder than a real glass has, and the composition may really crystallise or unmix. VASP then calculated the cells in r²SCAN+rVV10 at one k-point, without spin. A cell counts as relaxed if no force is over 0.15 eV/Å. A learned potential proposes how the ions follow a strain or a field, and directions in which it slides are pinned. That can leave one cell's modulus a fifth too high. The moduli are Voigt's averages, an upper bound. Neighbours are counted within 1.32 times the cation's usual distance to its three nearest anions, and their means are over the cations. The mean bond length averages each kind of bond's median. The formation energy is from the elements' crystals and molecules, whose runs had their own cutoff and k-meshes, with no correction. The electrons' responses are plain r²SCAN's. ε∞ is from our DFT code, by perturbation theory on a 3×3×3 mesh, with the cells as VASP had relaxed them. The ions' part of κ is VASP's, with Born charges from a finite field at one k-point. The spectrum is VASP's, of independent electrons on a 3×3×3 mesh, with the empty bands raised by HSE06's shift. Tauc's line is fitted where α is 30,000 to 200,000 per cm, and no gap is given where it ends well below the cells' lowest transitions. The index is at 633 nm, from our DFT code's ε∞, with that spectrum's dispersion.", "check_against_measurements": {"summary": "Against measurements on dense films and bulk glasses of oxides and oxynitrides, this method's mean error, and its root-mean-square error in a change, were: density 1% low and 5% (45 cases); Young's modulus 18% low and 21% (29 cases); index 1% high and 3% (34 cases); dielectric constant κ 3% low and 37% (76 cases); Tauc gap 13% low and 23% (31 cases, and 1 with no value). Over amorphous materials of all sorts, they were 1% high and 2% for 50 bond lengths, and 1% high and 13% for 53 coordination numbers. No formation energy or thermal conductivity was compared. Those cases had ε∞ from VASP's finite field at one k-point, so the index and κ with our DFT code's ε∞ haven't been compared with measurements.", "properties": {"density": {"bar": "met", "least_change_taken_as_resolved": "12%"}, "Young's modulus": {"bar": "missed, with an error in a change of 21% (23% among films), against a bar of 11% and 64% for predicting no change", "least_change_taken_as_resolved": "26%"}, "refractive index": {"bar": "missed, with an error in a change of 4.1% among films, against a bar of 3.5% and 19% for predicting no change", "least_change_taken_as_resolved": "7%"}, "dielectric constant κ": {"bar": "missed, with an error in a change of 37% (45% among films), against a bar of 15% and 90% for predicting no change", "least_change_taken_as_resolved": "57%"}, "mean bond length": {"bar": "missed, with an error in a change of 2.7% among films, against a bar of 2% and 22% for predicting no change", "least_change_taken_as_resolved": "4%"}, "mean coordination number": {"bar": "missed, with an error in a change of 13% (15% among films), against a bar of 10% and 69% for predicting no change", "least_change_taken_as_resolved": "17%"}}}, "atoms_in_the_cell": {"Ga": 12, "O": 60, "Sn": 13, "Zn": 16}, "density_g_per_cm3": 6.236, "youngs_modulus_gpa": 120.083, "mean_coordination": 5.0, "mean_bond_length_angstrom": 2.014, "formation_energy_ev_per_atom": -1.771, "static_dielectric_constant": 14.394, "refractive_index": 2.126, "bulk_modulus_gpa": 122.365, "shear_modulus_gpa": 44.926, "electronic_dielectric_constant": 4.295, "hse06_gap_between_levels_at_gamma_ev": 2.284, "failures": [], "structure_from_the_learned_potential": {"cubic_cell_side_angstrom": 10.549, "positions_angstrom": {"Ga": [[4.8, 7.652, 3.532], [0.697, 9.883, 3.227], [0.017, 8.633, 6.145], [10.206, 2.372, 4.458], [8.629, 0.268, 5.452], [7.958, 8.661, 7.859], [9.546, 9.284, 0.227], [1.973, 4.562, 3.916], [1.312, 0.675, 0.614], [2.134, 5.9, 6.798], [3.994, 0.845, 9.384], [3.745, 10.023, 1.786]], "O": [[2.364, 6.115, 3.02], [0.748, 2.358, 0.225], [3.62, 6.602, 7.669], [0.47, 3.954, 4.96], [9.989, 7.478, 0.49], [5.17, 9.18, 0.86], [5.381, 6.944, 9.495], [5.297, 5.897, 3.508], [7.802, 8.875, 9.716], [2.962, 4.738, 5.5], [9.03, 2.127, 5.913], [7.189, 3.733, 4.347], [5.871, 4.889, 6.837], [0.285, 8.076, 2.954], [5.915, 1.178, 9.754], [7.138, 0.753, 4.36], [5.917, 3.727, 1.969], [2.217, 7.718, 0.238], [8.059, 10.53, 7.359], [0.167, 0.021, 6.859], [8.161, 5.975, 9.008], [8.231, 6.458, 4.029], [3.403, 8.501, 2.767], [10.069, 0.532, 4.111], [3.242, 1.268, 7.72], [10.448, 10.409, 1.521], [9.679, 8.001, 7.664], [4.97, 9.796, 8.497], [4.021, 7.404, 5.279], [8.956, 8.981, 5.226], [3.412, 3.886, 7.883], [3.366, 2.382, 10.314], [10.355, 5.382, 2.643], [1.427, 9.359, 4.962], [0.956, 5.155, 8.017], [4.509, 2.872, 4.387], [5.868, 2.183, 6.722], [8.992, 4.868, 6.413], [8.564, 0.904, 10.103], [3.442, 5.042, 10.207], [7.593, 6.431, 1.446], [7.103, 1.439, 1.557], [2.263, 1.784, 5.335], [2.872, 10.352, 10.525], [4.698, 0.759, 2.838], [8.167, 9.438, 1.641], [0.834, 6.827, 5.718], [8.746, 3.879, 0.614], [6.513, 8.077, 6.851], [0.754, 4.995, 0.244], [6.279, 8.636, 3.773], [0.236, 10.148, 9.582], [5.996, 3.993, 9.787], [8.239, 2.737, 8.288], [2.378, 8.927, 7.539], [4.189, 10.092, 5.813], [2.128, 0.344, 2.431], [1.835, 3.242, 2.67], [9.387, 2.624, 2.848], [0.63, 2.484, 8.212]], "Sn": [[3.884, 2.708, 6.325], [6.772, 10.255, 0.384], [1.058, 6.715, 1.548], [7.447, 3.538, 6.503], [9.71, 1.058, 8.377], [1.943, 3.714, 9.482], [4.428, 8.441, 7.071], [7.457, 2.698, 10.202], [2.215, 0.078, 6.411], [7.039, 5.197, 2.886], [6.153, 2.219, 3.31], [0.016, 3.621, 1.614], [4.839, 5.202, 8.639]], "Zn": [[5.466, 10.234, 4.421], [8.818, 0.75, 2.37], [2.995, 1.825, 3.448], [6.196, 0.594, 7.742], [9.228, 5.663, 10.542], [4.804, 5.512, 5.345], [1.734, 8.88, 9.332], [7.381, 7.822, 5.12], [2.179, 7.643, 4.299], [9.636, 6.073, 7.858], [7.092, 7.002, 10.22], [0.013, 3.709, 6.908], [8.784, 7.72, 2.504], [4.534, 3.704, 0.617], [9.882, 5.648, 4.681], [4.067, 7.632, 0.055]]}}, "structure_relaxed_by_dft": {"cubic_cell_side_angstrom": 10.531, "positions_angstrom": {"Ga": [[4.796, 7.633, 3.501], [0.711, 9.86, 3.213], [0.029, 8.608, 6.129], [10.223, 2.367, 4.454], [8.63, 0.261, 5.447], [7.95, 8.618, 7.863], [9.527, 9.266, 0.227], [1.986, 4.545, 3.904], [1.314, 0.676, 0.598], [2.136, 5.877, 6.789], [3.995, 0.834, 9.358], [3.74, 10.006, 1.768]], "O": [[2.364, 6.094, 2.997], [0.725, 2.355, 0.215], [3.623, 6.592, 7.648], [0.484, 3.961, 4.962], [9.973, 7.464, 0.471], [5.174, 9.152, 0.856], [5.353, 6.948, 9.486], [5.295, 5.874, 3.492], [7.788, 8.881, 9.715], [2.979, 4.724, 5.49], [9.026, 2.132, 5.907], [7.18, 3.716, 4.346], [5.872, 4.889, 6.83], [0.283, 8.051, 2.951], [5.903, 1.174, 9.741], [7.129, 0.75, 4.364], [5.912, 3.718, 1.962], [2.187, 7.698, 0.222], [8.055, 10.5, 7.351], [0.161, 0.028, 6.838], [8.118, 6.038, 8.981], [8.208, 6.439, 4.04], [3.385, 8.467, 2.727], [10.067, 0.526, 4.104], [3.231, 1.273, 7.701], [10.435, 10.384, 1.515], [9.688, 7.99, 7.664], [4.967, 9.784, 8.475], [4.022, 7.402, 5.256], [8.947, 8.948, 5.204], [3.4, 3.889, 7.875], [3.346, 2.371, 10.306], [10.32, 5.372, 2.639], [1.441, 9.341, 4.948], [0.954, 5.147, 8.019], [4.501, 2.856, 4.377], [5.855, 2.189, 6.714], [8.98, 4.868, 6.412], [8.555, 0.91, 10.087], [3.432, 5.038, 10.201], [7.587, 6.43, 1.452], [7.101, 1.445, 1.559], [2.239, 1.791, 5.319], [2.872, 10.319, 10.498], [4.706, 0.753, 2.819], [8.154, 9.428, 1.661], [0.841, 6.806, 5.7], [8.713, 3.885, 0.614], [6.492, 8.062, 6.846], [0.749, 4.985, 0.245], [6.28, 8.621, 3.745], [0.237, 10.14, 9.556], [5.973, 3.977, 9.764], [8.222, 2.734, 8.277], [2.364, 8.908, 7.512], [4.174, 10.083, 5.801], [2.131, 0.35, 2.421], [1.81, 3.216, 2.664], [9.366, 2.622, 2.854], [0.639, 2.474, 8.192]], "Sn": [[3.872, 2.713, 6.313], [6.762, 10.246, 0.402], [1.042, 6.696, 1.538], [7.442, 3.533, 6.49], [9.698, 1.061, 8.365], [1.932, 3.712, 9.47], [4.414, 8.432, 7.059], [7.435, 2.69, 10.188], [2.202, 0.087, 6.395], [7.045, 5.176, 2.882], [6.147, 2.209, 3.305], [10.528, 3.614, 1.604], [4.836, 5.2, 8.631]], "Zn": [[5.461, 10.207, 4.42], [8.812, 0.741, 2.386], [2.998, 1.817, 3.435], [6.201, 0.591, 7.714], [9.176, 5.674, 10.524], [4.819, 5.518, 5.338], [1.704, 8.851, 9.299], [7.355, 7.801, 5.123], [2.179, 7.62, 4.279], [9.631, 6.06, 7.866], [7.048, 7.03, 10.24], [0.014, 3.703, 6.897], [8.76, 7.731, 2.544], [4.512, 3.695, 0.632], [9.872, 5.648, 4.676], [4.037, 7.602, 0.085]]}}, "run_times": ["r²SCAN response to a field in our DFT code, 4 runs (96 to 101 atoms): 25 to 30 s each on one H100."]}